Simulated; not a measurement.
{"formula": "Gd(OH)2I", "space_group": "P2_1/m", "property": "one free layer's structure and bands, and the energy to peel it off the crystal", "method": {"name": "r²SCAN+rVV10, with HSE06 for the gap that is marked so", "program": "dft", "known_error": "Layers with moments or a Hubbard U are all but untested against measurement, and in our tests of r²SCAN+rVV10 on others its exfoliation energies lay within the wide scatter of measurements for three crystals and 35% under the one measurement for a fourth, the gaps of 11 monolayers were on average a fifth narrower than tunnelling spectra give on a substrate (which itself narrows them), and the ionisation energies of three dichalcogenides were within 0.15 eV of the usual values on a substrate, so that with the narrow gaps their affinities came out 0.4 to 0.6 eV too large, while wide-gap BN's ionisation energy was 1.5 eV too small. Those tests were all without HSE06."}, "notes": ["Energies are for each Å² that the layer has in the crystal.", "The layers touch through hydrogen atoms and may be held by hydrogen bonds, which hold none of the crystals in our tests.", "The gap is called direct or indirect in the zone of the layer's magnetic cell.", "X lies along the layer's a, and Y along its b.", "The layer's other figures leave out spin–orbit coupling.", "The free layer keeps the order of spins that it has within the crystal, and no other was tried.", "The shortest contact between the crystal's layers is H–I.", "The layer was relaxed with about 14 Å of vacuum between its images, keeping its symmetry, and wasn't tested for distortions or unstable vibrations. Its cell is converged to about 0.3% by its stress, with any steps made between relaxations in fixed cells.", "The space group and the ground state are the bulk crystal's, as are the sizes of the errors in the later notes, though their warnings about the method hold for the layer too.", "The remaining notes are on the crystal's structure and ground state.", "The gap in r²SCAN+rVV10 is typically 20 to 30% too narrow, by our tests.", "With spin–orbit coupling a gap in r²SCAN+rVV10 is usually too narrow, so it needn't be nearer the real one than the gap without.", "r²SCAN+rVV10 can choose the wrong magnetic order, or give one to a crystal that really has none."], "caution": "Some of these results are doubtful; see the notes after them.", "structure": {"free_layer": {"layer_group_in_its_standard_setting": "p2_1/m11", "cell": {"a": 6.096, "b": 7.631, "gamma": 90.0}, "columns": ["element", "x", "y", "height_Å", "moment_within_its_sphere_μB"], "atoms": [["Gd", 0.2491, 0.375, -0.757, -6.89], ["Gd", 0.2491, 0.875, -0.757, 6.89], ["Gd", 0.7509, 0.125, 0.757, -6.89], ["Gd", 0.7509, 0.625, 0.757, 6.89], ["O", 0.5078, 0.125, -1.092, 0.0], ["O", 0.5078, 0.625, -1.092, 0.0], ["O", 0.8621, 0.375, -0.483, 0.0], ["O", 0.8621, 0.875, -0.483, 0.0], ["O", 0.1379, 0.125, 0.483, 0.0], ["O", 0.1379, 0.625, 0.483, 0.0], ["O", 0.4922, 0.375, 1.092, 0.0], ["O", 0.4922, 0.875, 1.092, 0.0], ["H", 0.5772, 0.125, -1.963, 0.0], ["H", 0.5772, 0.625, -1.963, 0.0], ["H", 0.8089, 0.375, -1.393, 0.0], ["H", 0.8089, 0.875, -1.393, 0.0], ["H", 0.1911, 0.125, 1.393, 0.0], ["H", 0.1911, 0.625, 1.393, 0.0], ["H", 0.4228, 0.375, 1.963, 0.0], ["H", 0.4228, 0.875, 1.963, 0.0], ["I", 0.0673, 0.125, -3.084, 0.0], ["I", 0.0673, 0.625, -3.084, 0.0], ["I", 0.9327, 0.375, 3.084, 0.0], ["I", 0.9327, 0.875, 3.084, 0.0]], "relaxed_in": "r²SCAN+rVV10"}, "bulk_crystal": {"cell": {"a": 6.342, "b": 3.86, "c": 7.448, "beta": 109.44}, "sites": [["Gd", "2e", 0.2081, 0.25, 0.3997], ["O", "2e", 0.0555, 0.25, 0.6468], ["O", "2e", 0.6071, 0.25, 0.4314], ["H", "2e", 0.1591, 0.25, 0.7764], ["H", "2e", 0.612, 0.25, 0.3028], ["I", "2e", 0.7198, 0.25, 0.9248]], "relaxed_in": "r²SCAN+rVV10", "starting_structure": "a calculated one, made by putting other elements into a structure from the Materials Project or the Crystallography Open Database and relaxing it with the learned potential PET-OMat"}}, "values": {"exfoliation_energy_meV_per_Å2": 27.6, "exfoliation_energy_meV_per_atom": 56, "exfoliation_energy_without_relaxing_the_layer_meV_per_Å2": 34.3, "layer_band_gap_eV": 2.6, "layer_gap_is_direct": true, "layer_valence_top_at": "X", "layer_conduction_bottom_at": "X", "layer_band_gap_hse06_eV": 3.66, "layer_band_gap_with_spin_orbit_eV": 2.41, "layer_ionisation_energy_eV": 6.08, "layer_electron_affinity_eV": 3.49, "layer_magnetic_order": "antiferromagnetic", "layer_thickness_between_outermost_nuclei_Å": 6.17, "layer_strain_when_freed_percent": {"least": -3.9, "greatest": -1.2}, "layer_spacing_in_the_crystal_Å": 7.02, "shortest_contact_between_layers_Å": 2.85}, "ground_state": {"method": "r²SCAN+rVV10", "program": "dft", "energy_above_hull_meV_per_atom": 0, "magnetic_order": "antiferromagnetic"}, "notes_on_the_results": {"notes": ["Where the edges lie is less sure than the gap, since other valleys may come close.", "In HSE06, by the DFT code, at the same positions and without spin–orbit coupling, the layer's gap is 3.66 eV. The crystal's gap in HSE06 is 3.75 eV.", "In the DFT code's r²SCAN+rVV10, the layer's gap is 2.41 eV with spin–orbit coupling and 2.60 eV without. The run with the coupling was started with the spins along the layer's normal.", "The cell given is the layer's magnetic one, with 2 times the area of its chemical cell."]}, "run_times": {"this_property": ["r²SCAN+rVV10 single point, 9 runs (24 atoms, spin-polarised): from 10 s to 23 s (both of those: 48 k-points) on 16 vCPUs (Intel Xeon), summing to 2.8 min.", "r²SCAN+rVV10 relaxation in a fixed cell, 7 runs (24 atoms, spin-polarised): from 29 s (48 k-points, 7 steps) to 54 s (12 k-points, cell with vacuum, 7 steps) on 16 vCPUs (Intel Xeon), summing to 4.4 min.", "r²SCAN+rVV10 single point with band energies, 5 runs (24 atoms, spin-polarised, cell with vacuum): from 23 s (12 k-points, bands at 16 k-points) to 94 s (12 k-points, bands at 73 k-points) on 16 vCPUs, summing to 3.8 min.", "HSE06 single point with band energies (24 atoms, 9 k-points, bands at 1 k-point, spin-polarised, cell with vacuum): 53 s on 32 vCPUs (Intel Xeon).", "HSE06 single point with band energies (24 atoms, 30 k-points, bands at 1 k-point, spin-polarised): 50 s on 16 vCPUs (Intel Xeon).", "r²SCAN+rVV10+SOC single point with band energies, 2 runs (24 atoms, 8 k-points, cell with vacuum): 62 s (bands at 12 k-points) and 78 s (with a search for the band edges over many further k-points) on 16 vCPUs (Intel Xeon).", "Together these used 4.2 vCPU-hours."]}}